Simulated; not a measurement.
{"formula": "Cs2MnZrS4", "space_group": "Fddd", "property": "effective masses", "method": {"name": "r²SCAN+rVV10 without spin–orbit coupling or phonons, as the bare bands' conductivity masses, averaged over each edge's carriers at 300 K", "program": "The DFT code and BoltzTraP2 26.3.1", "known_error": "We have no test on magnets or on bands as narrow as its holes', whose masses depend strongly on the functional, and whose real carriers often hop as small polarons."}, "notes": ["A carrier's mass is the harmonic mean over directions.", "The distance to the next band is the least at one k-point, among the states within 0.1 eV of the edge.", "The masses are averaged over magnetic domains.", "The moments are held in their order, which a real crystal may have lost at 300 K. Another order, even of nearly the same energy, can halve or double a heavy mass.", "Values are capped at 50 mₑ. A heavier mass is only rough, and the interpolation's noise can make it far too light.", "The remaining notes are on the crystal's structure and ground state.", "Without a U, the gap in r²SCAN+rVV10 of a compound with moments on an open d shell can be several times too narrow.", "r²SCAN+rVV10 can choose the wrong magnetic order, or give one to a crystal that really has none."], "structure": {"origin_choice": 2, "cell": {"a": 6.082, "b": 13.933, "c": 24.8}, "sites": [["Cs", "16g", 0.125, 0.125, 0.4477], ["Mn", "8a", 0.125, 0.125, 0.125], ["Zr", "8b", 0.125, 0.125, 0.625], ["S", "32h", 0.1261, 0.2787, 0.3226]], "relaxed_in": "r²SCAN+rVV10", "starting_structure": "a calculated one from the Alexandria database"}, "values": {"electron_mass_mₑ": 2.8, "electron_masses_by_direction_mₑ": {"along a": 1.0, "along c": 16, "along b": "over 50"}, "electron_density_of_states_mass_mₑ": 3.9, "effective_density_of_conduction_states_at_300_K_per_cm3": 1.9e+20, "distance_to_the_next_conduction_band_of_its_spin_eV": 0.0, "hole_mass_mₑ": 3.7, "hole_masses_by_direction_mₑ": {"along a": 1.3, "along c": 23, "along b": "over 50"}, "hole_density_of_states_mass_mₑ": 7.5, "effective_density_of_valence_states_at_300_K_per_cm3": 5.1e+20, "distance_to_the_next_valence_band_of_its_spin_eV": 0.0}, "ground_state": {"method": "r²SCAN+rVV10", "program": "dft", "energy_above_hull_meV_per_atom": 83, "magnetic_order": "antiferromagnetic"}, "notes_on_the_results": {"notes": ["Electrons: 1.01 mₑ along a, 16.0 along c and 150 along b, with a harmonic mean of 2.82. Their density-of-states mass, with all bands and valleys, is 3.90 mₑ. At the edge's own wavevector, the next band of its spin lies 0.05 eV higher. Among the states within 0.1 eV of the edge, that vertical distance falls to zero.", "Holes: 1.31 mₑ along a, 23.0 along c and 1600 along b, with a harmonic mean of 3.71. Their density-of-states mass, with all bands and valleys, is 7.45 mₑ. At the edge's own wavevector, the next band of its spin lies 0.03 eV lower. Among the states within 0.1 eV of the edge, that vertical distance falls to zero.", "The magnetic cell is twice as large as the crystal's primitive cell. That folds the bands, so the next band can be the same one, brought from another wavevector."]}, "run_times": {"this_property": ["r²SCAN+rVV10 single point with band energies, 6 runs (32 atoms, 40 k-points, spin-polarised): from 39 s (bands at 1 k-point) to 7.0 min (bands at 320 k-points) on 16 vCPUs (Intel Xeon), summing to 19 min.", "BoltzTraP2, band interpolation and Boltzmann transport (32 atoms, 16 bands, 289 irreducible k-points): 6 s on 4 vCPUs (AMD EPYC).", "Together these used 5.1 vCPU-hours."]}}